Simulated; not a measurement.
{"formula": "Pd8Ga2B", "space_group": "C2/m", "property": "orbital make-up of the electronic states", "method": {"name": "r²SCAN, with Löwdin's projections of the states", "program": "our DFT code", "known_error": "In our tests on 61 crystals, our DFT code and VASP agreed within 0.05 eV on a centre and 1 point on a share nine times in ten, but another choice of orbitals often changes a share by 10 to 60% of itself, and typically moves a centre by 0.1 eV, or by 0.3 for an early metal's d and 0.7 for a metal's p."}, "notes": ["Our DFT code projects the states on free atoms' orbitals, made orthogonal by Löwdin's method, and our own script averages over energy, so counts and shares are approximate.", "A shell's centre is the mean energy of the middle 80% of its filled states, over all its element's atoms, and its marks are the means around their 10% and 90% points. Its count includes its share of the bonds, so a formally empty shell has one too.", "Energies are from the Fermi level, and states are counted down to −12 eV, or −17 for Ga 4s, Ga 4p and B 2p. A shell may have gaps between its marks, so its centre is a mean and needn't be a level. Weight in a distant band can pull a mark far out, and the centre too.", "Densities of states are of both spins, and are converged to about 5%, except beside narrow peaks and in dips. Those at the Fermi level are averaged over about 0.1 eV, so beside a steep edge they take in its tail.", "The rest of the states lies in shells that aren't named, such as most elements' outer s, or in no orbital, as between the atoms. Most metals' empty p shells aren't projected on, so their neighbours' counts and shares take in part of that weight."], "values": {"filled_shells": {"Pd 4d": {"electrons_per_atom": 9.3, "centre_eV": -2.89, "lower_mark_eV": -5.0, "upper_mark_eV": -1.0}, "Ga 4s": {"electrons_per_atom": 1.2, "centre_eV": -7.01, "lower_mark_eV": -8.4, "upper_mark_eV": -1.6}, "Ga 4p": {"electrons_per_atom": 2.0, "centre_eV": -3.8, "lower_mark_eV": -5.8, "upper_mark_eV": -0.9}, "B 2p": {"electrons_per_atom": 2.2, "centre_eV": -4.45, "lower_mark_eV": -5.8, "upper_mark_eV": -1.1}}, "states_at_the_fermi_level_per_eV_per_atom": 0.35, "mean_states_per_eV_per_atom_in_ranges_from_the_fermi_level": {"−1.5 to 0 eV": 1.01, "−0.3 to 0 eV": 0.41, "0 to 0.3 eV": 0.35, "0 to 1.5 eV": 0.29}, "shares_at_the_fermi_level_percent": {"Pd 4d": 56, "Ga 4p": 16, "B 2p": 8, "Ga 4s": 5, "the rest": 16}, "states_at_the_fermi_level_per_eV_per_atom_of_its_element": {"Pd 4d": 0.27, "Ga 4s": 0.09, "Ga 4p": 0.32, "B 2p": 0.31}}, "structure": {"cell": {"a": 14.236, "b": 4.331, "c": 5.44, "beta": 111.51}, "sites": [["Pd", "4i", 0.0958, 0, 0.3982], ["Pd", "4i", 0.1418, 0, 0.9413], ["Pd", "4i", 0.2947, 0, 0.7188], ["Pd", "4i", 0.4841, 0, 0.2281], ["Ga", "4i", 0.3219, 0, 0.2935], ["B", "2a", 0, 0, 0]], "relaxed_in": "r²SCAN", "starting_structure": "a calculated one from the Alexandria database"}, "ground_state": {"method": "r²SCAN", "program": "our DFT code", "energy_above_hull_meV_per_atom": 88, "magnetic_order": "none"}, "notes_on_the_results": {"notes": ["Within 1.5 eV of the Fermi level the density of states, per eV and atom and averaged over about 0.1 eV, is highest (1.87) at the lower end of that range. Within 1.5 eV of the Fermi level it is lowest (0.18) at the upper end of that range."]}, "run_times": {"this_property": ["Our DFT code, r²SCAN single point with density of states (11 atoms, 567 k-points, 3,328-point k-mesh for the density of states): 2.9 min on 16 vCPUs (Intel Xeon)."]}}